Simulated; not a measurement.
{"formula": "Rb2PbMgF6", "space_group": "Fm-3m", "property": "Bader charges", "method": {"name": "r²SCAN, with Bader's analysis of the density", "program": "our DFT code", "known_error": "In our tests on over 100 crystals, our DFT code's and VASP's mean charges of an element differed by 0.01 e in the median, and by about 0.3 e at most, in perchlorates, where our DFT code's match a calculation with all the electrons."}, "notes": ["A Bader charge is not an oxidation state: in a salt it's usually smaller, and in an alloy it also counts how the atoms share the space.", "Our own script averages the atoms' charges, and gives any maximum of the density on a bond between two like atoms of a non-metal or metalloid to those atoms.", "The values leave out spin–orbit coupling.", "The remaining notes are on the crystal's structure and ground state.", "Without spin–orbit coupling, the gap in r²SCAN of a halide of Tl or Pb is typically about 10% too narrow.", "With spin–orbit coupling a gap in r²SCAN is usually too narrow, so it needn't be nearer the real one than the gap without."], "structure": {"cell": {"a": 8.801}, "sites": [["Rb", "8c", 0.25, 0.25, 0.25], ["Pb", "4a", 0, 0, 0], ["Mg", "4b", 0.5, 0.5, 0.5], ["F", "24e", 0.2739, 0, 0]], "relaxed_in": "r²SCAN", "starting_structure": "a calculated one from the Alexandria database"}, "values": {"mean_charges_e": {"Rb": 0.9, "Pb": 1.58, "Mg": 1.79, "F": -0.86}, "mean_basin_volumes_Å3": {"Rb": 25.4, "Pb": 20.2, "Mg": 4.5, "F": 15.8}}, "ground_state": {"method": "r²SCAN", "program": "our DFT code", "energy_above_hull_meV_per_atom": 19, "magnetic_order": "none"}, "run_times": {"this_property": ["Our DFT code, r²SCAN single point with Bader charges (10 atoms, 6×6×6 k-mesh): 10 s on 4 vCPUs (Intel Xeon)."]}}